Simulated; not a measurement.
{"formula": "TlBaBiBr6", "space_group": "P-31c", "property": "Bader charges", "method": {"name": "r²SCAN+rVV10, with Bader's analysis of the density", "program": "our DFT code", "known_error": "In our tests on over 100 crystals, our DFT code's and VASP's mean charges of an element differed by 0.01 e in the median, and by about 0.3 e at most, in perchlorates, where our DFT code's match a calculation with all the electrons."}, "notes": ["A Bader charge is not an oxidation state: in a salt it's usually smaller, and in an alloy it also counts how the atoms share the space.", "Our own script averages the atoms' charges, and gives any maximum of the density on a bond between two like atoms of a non-metal or metalloid to those atoms.", "The values leave out spin–orbit coupling.", "The remaining notes are on the crystal's structure and ground state.", "Without spin–orbit coupling, the gap in r²SCAN+rVV10 of a compound of Pb, Bi or Po can be far wider than the real one, as it is in PbTe and Bi₂Te₃.", "With spin–orbit coupling a gap in r²SCAN+rVV10 is usually too narrow, so it needn't be nearer the real one than the gap without."], "values": {"mean_charges_e": {"Tl": 0.72, "Ba": 1.58, "Bi": 1.53, "Br": -0.64}, "mean_basin_volumes_Å3": {"Tl": 33.4, "Ba": 29.1, "Bi": 21.9, "Br": 43.3}}, "structure": {"cell": {"a": 7.929, "c": 13.046}, "sites": [["Tl", "2b", 0, 0, 0], ["Ba", "2c", "1/3", "2/3", 0.25], ["Bi", "2d", "2/3", "1/3", 0.25], ["Br", "12i", 0.0336, 0.3744, 0.6237]], "relaxed_in": "r²SCAN+rVV10", "starting_structure": "a calculated one from the Alexandria database"}, "ground_state": {"method": "r²SCAN+rVV10", "program": "our DFT code", "energy_above_hull_meV_per_atom": 74, "magnetic_order": "none"}, "notes_on_the_results": {"notes": ["The basins leave out 3% of the cell, where the density is under 0.001 electrons per bohr³."]}, "run_times": {"this_property": ["Our DFT code, r²SCAN+rVV10 single point with Bader charges (18 atoms, 75 k-points): 23 s on 16 vCPUs (Intel Xeon)."]}}